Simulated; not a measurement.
{"formula": "La2ZnIrO6", "space_group": "P2_1/c", "property": "electric field gradients and quadrupole couplings", "method": {"name": "r²SCAN", "program": "dft", "known_error": "These runs use the DFT code's usual PAW data, as the ground state did."}, "notes": ["The gradients are for atoms at rest. Vzz is the tensor's principal value of largest size. A coupling is the size of eQVzz/h, for the isotope's tabulated quadrupole moment Q (Stone, IAEA, INDC(NDS)-0833, 2021). A site's number counts its element's sites in the structure's order.", "Spin–orbit coupling is left out, which can move the gradients at and beside Ir. In our tests it moved some heavy elements' by next to nothing, and Bi's in Bi₂Se₃ by over half.", "The gradients are those of the magnetic state, whose order, uneven filling of the orbitals or slight distortion can give a site a gradient or an asymmetry that the structure's symmetry forbids. Where it makes a site's atoms differ, the largest is given. An NQR line leaves out the hyperfine field of that order, which would split it.", "The gradient at Ir depends on how its open d shell is filled, which spin–orbit coupling, left out here, can change. In our tests on four salts of Fe with nearly degenerate d orbitals, the splittings were mostly 1.6 to 3 times too large.", "The remaining notes are on the crystal's structure and ground state.", "The magnetic orders were compared without spin–orbit coupling, which is strong on Ir, and can change which is lowest.", "r²SCAN can choose the wrong magnetic order, or give one to a crystal that really has none."], "caution": "The crystal's structure or ground state is in some doubt; see the notes after the results.", "structure": {"cell": {"a": 5.592, "b": 5.72, "c": 9.633, "beta": 125.12}, "sites": [["La", "4e", 0.2349, 0.0521, 0.7487], ["Zn", "2a", 0, 0, 0], ["Ir", "2d", 0.5, 0, 0.5], ["O", "4e", 0.1552, 0.2053, 0.4515], ["O", "4e", 0.2586, 0.7132, 0.4544], ["O", "4e", 0.3429, 0.0192, 0.2543]], "relaxed_in": "r²SCAN", "starting_structure": "a calculated one from the Materials Project"}, "values": {"sites": {"La": {"Vzz_1e21_V_per_m2": -9.9, "asymmetry": 0.57, "isotope": "139La", "quadrupole_coupling_size_MHz": 49.3, "highest_NQR_line_MHz": 10.2}, "Zn": {"Vzz_1e21_V_per_m2": 2.0, "asymmetry": 0.54, "isotope": "67Zn", "quadrupole_coupling_size_MHz": 5.9, "highest_NQR_line_MHz": 1.69}, "Ir": {"Vzz_1e21_V_per_m2": -27.0, "asymmetry": 0.16, "Vzz_axis": "towards a neighbouring O", "isotope": "191Ir", "quadrupole_coupling_size_MHz": 533, "highest_NQR_line_MHz": 268}, "O1": {"Vzz_1e21_V_per_m2": 9.92, "asymmetry": 0.13, "isotope": "17O", "quadrupole_coupling_size_MHz": 6.14, "highest_NQR_line_MHz": 1.84}, "O2": {"Vzz_1e21_V_per_m2": 8.64, "asymmetry": 0.37, "isotope": "17O", "quadrupole_coupling_size_MHz": 5.35, "highest_NQR_line_MHz": 1.56}, "O3": {"Vzz_1e21_V_per_m2": 8.61, "asymmetry": 0.38, "isotope": "17O", "quadrupole_coupling_size_MHz": 5.33, "highest_NQR_line_MHz": 1.56}}}, "ground_state": {"method": "r²SCAN", "program": "dft", "energy_above_hull_meV_per_atom": 12, "magnetic_order": "ferromagnetic", "kind_of_order_is_decided_in_this_method": false}, "notes_on_the_results": {"notes": ["By Löwdin's projections in the DFT code, Ir's d orbitals hold 7.04 electrons, and dxy + dx²−y² − (dxz + dyz)/2 − dz² is −0.51, with z along the axis of Vzz. These counts move charge from anions to cations, so they compare only between sites with like neighbours, and to about 0.03 electron. A positive imbalance makes Vzz more positive, but uneven p orbitals, which aren't counted, often outweigh it.", "The gradient at Ir is less sure than the known error says.", "The remaining notes are on the crystal's structure and ground state.", "The magnetic order is undecided, since the lowest states are too close to rank with confidence.", "The gap depends on the order: in r²SCAN and on the same k-points, another state, with opposed spins and no net moment, has a gap that is 0.16 eV wider.", "Without a U, the gap in r²SCAN of a compound with moments on an open d shell can be several times too narrow.", "We don't give the band gap with spin–orbit coupling, which is in doubt."]}, "run_times": {"this_property": ["r²SCAN single point with electric field gradients (20 atoms, 160 k-points, spin-polarised): 2.4 min on 4 vCPUs (Intel Xeon).", "r²SCAN single point (20 atoms, 160 k-points, spin-polarised): 31 s on 16 vCPUs (AMD EPYC).", "Together these used 18 vCPU-minutes."]}}